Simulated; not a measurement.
{"formula": "TaNb6Ga", "space_group": "Pm-3", "property": "plasma frequency and Fermi velocity", "method": {"name": "r²SCAN", "program": "The DFT code and BoltzTraP2 26.3.1", "known_error": "In our tests on 28 metals, its plasma frequencies missed the measured ones by 13% in the median and were mostly too high, most of all in the magnets Fe and FeSn, at 1.7 and 2.6 times the measured."}, "notes": ["BoltzTraP2 interpolated the bands from 589 irreducible k-points. The sums over the Fermi surface are at 300 K, without spin–orbit coupling. The plasma frequency is Drude's, unscreened. All electrons are taken to have one mean free path λ, which isn't calculated. Correlations that make electrons heavier are left out."], "structure": {"cell": {"a": 5.222}, "sites": [["Ta", "1a", 0, 0, 0], ["Nb", "6f", 0.247, 0, 0.5], ["Ga", "1b", 0.5, 0.5, 0.5]], "relaxed_in": "r²SCAN", "starting_structure": "a calculated one from the Alexandria database"}, "values": {"plasma_frequency_eV": 3.03, "rms_fermi_velocity_1e5_m_per_s": 2.98, "resistivity_times_mean_free_path_1e-16_ohm_m2": 17.0}, "ground_state": {"method": "r²SCAN", "program": "dft", "energy_above_hull_meV_per_atom": 0, "magnetic_order": "none"}, "notes_on_the_results": {"notes": ["On their own k-mesh, these sums have 0.70 states per eV and atom at the Fermi level."]}, "run_times": {"this_property": ["r²SCAN single point with band energies, 2 runs (8 atoms, 432 k-points): 13 s (bands at 38 k-points) and 17 s (bands at 90 k-points) on 4 vCPUs (AMD EPYC).", "r²SCAN single point with band energies, 5 runs (8 atoms, 432 k-points): from 9 s (bands at 226 k-points) to 15 s (bands at 589 k-points) on 16 vCPUs (AMD EPYC), summing to 56 s.", "BoltzTraP2, band interpolation and Boltzmann transport, 4 runs (8 atoms, 8 bands): from 3 s (38 irreducible k-points) to 6 s (589 irreducible k-points) on 4 vCPUs (Intel Xeon), summing to 16 s.", "Together these used 18 vCPU-minutes."]}}